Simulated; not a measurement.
{"formula": "SrPmAgTe3", "space_group": "P2_1/m", "property": "orbital make-up of the electronic states", "method": {"name": "r²SCAN+rVV10, with Löwdin's projections of the states", "program": "our DFT code", "known_error": "In our tests on 61 crystals, our DFT code and VASP agreed within 0.05 eV on a centre and 1 point on a share nine times in ten, but another choice of orbitals often changes a share by 10 to 60% of itself, and typically moves a centre by 0.1 eV, or by 0.3 for an early metal's d and 0.7 for a metal's p."}, "notes": ["Our DFT code projects the states on free atoms' orbitals, made orthogonal by Löwdin's method, and our own script averages over energy, so counts and shares are approximate.", "A shell's centre is the mean energy of the middle 80% of its filled states, over all its element's atoms, and its marks are the means around their 10% and 90% points. Its count includes its share of the bonds, so a formally empty shell has one too.", "Energies are from the valence-band top, and states are counted down to −12 eV, or −17 for Pm 5d, Te 5s and Te 5p. A shell may have gaps between its marks, so its centre is a mean and needn't be a level. Weight in a distant band can pull a mark far out, and the centre too.", "The shares of the highest filled and the lowest empty state are means over any states that are degenerate with them. Those within 0.3 eV can differ, since a flatter band nearby can outweigh that state.", "The rest of the states lies in shells that aren't named, such as most elements' outer s, or in no orbital, as between the atoms. Most metals' empty p shells aren't projected on, so their neighbours' counts and shares take in part of that weight.", "The empty d shell of Sr is projected on for the shares, and not for the counts.", "The d shells of Sr and Pm are wide enough to take in part of the neighbours' states, so their weight in the filled states can be too high.", "These states are calculated without spin–orbit coupling, which would split Te 5p.", "The remaining notes are on the crystal's structure and ground state.", "Pm is calculated as trivalent, with its 4f electrons held in the core, so their moment and levels are left out. Its PAW file is pslibrary's, regenerated with an added f projector that was set by agreement with VASP.", "r²SCAN+rVV10 puts Cu's and Ag's filled d levels too high, so such a compound's gap is typically 0.6 to 1.1 eV too narrow, and can close.", "With spin–orbit coupling a gap in r²SCAN+rVV10 is usually too narrow, so it needn't be nearer the real one than the gap without.", "The ground state's values with spin–orbit coupling are our DFT code's without it, plus the changes that VASP finds in r²SCAN, since our DFT code can't add it with our PAW files that hold 4f electrons in the core."], "caution": "The crystal's structure or ground state is in some doubt; see the notes after the results.", "structure": {"cell": {"a": 9.048, "b": 4.441, "c": 9.961, "beta": 103.81}, "sites": [["Ag", "2e", 0.0819, 0.25, 0.0807], ["Sr", "2e", 0.1932, 0.25, 0.7462], ["Pm", "2e", 0.6778, 0.25, 0.668], ["Te", "2e", 0.0897, 0.25, 0.368], ["Te", "2e", 0.5687, 0.25, 0.3389], ["Te", "2e", 0.7483, 0.25, 0.9885]], "relaxed_in": "r²SCAN+rVV10", "starting_structure": "a calculated one from the Alexandria database"}, "values": {"filled_shells": {"Ag 4d": {"electrons_per_atom": 9.9, "centre_eV": -4.19, "lower_mark_eV": -4.8, "upper_mark_eV": -2.6}, "Pm 5d": {"electrons_per_atom": 2.0, "centre_eV": null, "lower_mark_eV": null, "upper_mark_eV": -1.2}, "Te 5s": {"electrons_per_atom": 1.8, "centre_eV": -10.68, "lower_mark_eV": -11.0, "upper_mark_eV": -9.3}, "Te 5p": {"electrons_per_atom": 4.9, "centre_eV": -2.15, "lower_mark_eV": -3.9, "upper_mark_eV": -0.8}}, "shares_within_0.3_eV_of_the_valence_band_top_percent": {"Te 5p": 78, "Ag 4d": 11, "Sr 4d": 5, "Pm 5d": 4, "the rest": 2}, "shares_within_0.3_eV_of_the_conduction_band_bottom_percent": {"Pm 5d": 64, "Sr 4d": 21, "Te 5p": 8, "Ag 4d": 1, "the rest": 5}, "shares_of_the_highest_filled_state_percent": {"Te 5p": 79, "Ag 4d": 13, "Sr 4d": 4, "Pm 5d": 3, "the rest": 1}, "shares_of_the_lowest_empty_state_percent": {"Pm 5d": 64, "Sr 4d": 25, "Te 5p": 5, "Ag 4d": 1, "the rest": 6}}, "ground_state": {"method": "r²SCAN+rVV10", "program": "our DFT code", "energy_above_hull_meV_per_atom": 0, "magnetic_order_without_4f_moments": "none"}, "notes_on_the_results": {"notes": ["Part of Pm 5d lies far down, among the s bands, which pull its lower mark down to −8.7 eV, and can pull its centre too, which comes out at −2.77 eV, so neither is given as a value.", "The remaining notes are on the crystal's structure and ground state.", "The ground state's band edges weren't searched for again with spin–orbit coupling, so its gap with that may be too wide."]}, "run_times": {"this_property": ["Our DFT code, r²SCAN+rVV10 single point with density of states, 2 runs (12 atoms, 84 k-points, 546-point k-mesh for the density of states): 59 s to 1.7 min each on 16 vCPUs (Intel Xeon).", "Of these, the runs added for the analysis of the shells (methods run: r²SCAN+rVV10) used 27 vCPU-minutes.", "Of these, the runs added for the analysis of the band edges (methods run: r²SCAN+rVV10) used 16 vCPU-minutes.", "A calculation may also rest on runs that weren't added for it."]}}